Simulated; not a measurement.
{"formula": "Sr2Sb", "space_group": "I4/mmm", "property": "electron–phonon coupling and superconductivity", "method": {"name": "An attempt at harmonic phonons and their coupling to the electrons by linear response in r²SCAN, without spin–orbit coupling, and then at the isotropic Eliashberg equations, with an assumed μ* of 0.13, the conventional value (arXiv:cond-mat/9604124), which we take at the phonons' root mean square energy", "program": "dft", "known_error": "In our tests on 39 superconductors it gave 0.3 to 5.5 times the measured transition temperature, and typically 1.3 times, on 20 its λ was typically 1.5 times the value inferred from experiment, and a few metals that hardly superconduct, or don't, got transitions of up to 12 K. Those runs had passed the checks that this one failed."}, "notes": ["The second relaxation and the linear response have no dispersion forces."], "caution": "Some of these results are doubtful; see the notes after them.", "values": {"electron_phonon_coupling_lambda": null, "superconducting_temperature_K": null}, "structure": {"cell": {"a": 5.008, "c": 17.744}, "sites": [["Sr", "4c", 0, 0.5, 0], ["Sr", "4e", 0, 0, 0.1779], ["Sb", "4e", 0, 0, 0.3652]], "relaxed_in": "r²SCAN+rVV10", "starting_structure": "a calculated one from the Materials Project"}, "ground_state": {"method": "r²SCAN+rVV10", "program": "dft", "energy_above_hull_meV_per_atom": 30, "magnetic_order": "none"}, "notes_on_the_results": {"notes": ["No value is given. It is a semimetal or a poor metal, with a plasma energy of 1.0 eV in r²SCAN, whose few carriers depend too much on the functional and the mesh.", "The run's numbers follow all the same. They may be far off.", "The DFT code relaxed the crystal again in r²SCAN, where its volume is 1.8% larger. Linear response gave its harmonic phonons and their coupling to the electrons, on a mesh that stands for a supercell 14 Å wide. The electrons' smearing of 0.4 eV, with which the phonons were calculated, can hide a weak charge-density wave. For the sums over the Fermi surface, the phonons and their coupling were interpolated onto a much denser mesh.", "Coupling: λ = 0.06, with 0.24 states per eV per atom at r²SCAN's Fermi level. The density of states is averaged over much less than 0.1 eV, and a mean over that range differs from it. The phonons that couple have a logarithmic mean of 9.1 meV and a root mean square of 10.8 meV, so λ⟨ω²⟩ = 7 meV². That product goes inversely as the mass of the atoms that move, so it weighs light atoms most, and compares the strength of scattering only between crystals of like masses. The highest phonon is 19.2 meV.", "Phonons under 10.0 meV give half of λ. By wavevector, the 17% of the zone that couples most strongly gives half. The three lowest of the 18 branches give 24%. By the atoms that move, Sr gives 0.04 and Sb gives 0.02.", "Transition: the isotropic Eliashberg equations give none down to 0.1 K with an assumed repulsion of μ* = 0.13, or even 0.10.", "The coupling makes the electrons 1 + λ = 1.06 times as heavy, and with that their heat capacity over the temperature is γ = 1.84 mJ/(mol K²) per formula unit. The bands alone give a plasma energy of E = 1.0 eV and a Fermi speed of v = 0.24 × 10⁶ m/s, in the mean over directions. With no isotropic transition, no gap, penetration depth or coherence length is given.", "With an eighth of the points on the mesh for the Fermi surface, λ comes out 2% higher. The density of states on the mesh for the Fermi surface is 18% below the converged one, so λ is probably about as much too low. The figure that is given for the states at the Fermi level is the converged one, and not the mesh's. The phonons' own mesh wasn't refined. The phonons were calculated directly at none of the wavevectors that would double the primitive cell, so an instability there could be missed. The usual correction of the interpolated phonons, from a finer mesh of k-points, couldn't be had, so they are interpolated plainly, which can put λ a fifth or more off."]}, "run_times": {"this_property": ["r²SCAN single point (6 atoms, 75 k-points): 5 s on 4 vCPUs (Intel Xeon 6975P-C).", "r²SCAN relaxation (6 atoms, 243 k-points, 5 steps): 25 s on 4 vCPUs (Intel Xeon Platinum 8375C).", "r²SCAN relaxation (6 atoms, 392 k-points, 3 steps): 9 s on 16 vCPUs (AMD EPYC).", "r²SCAN DFPT electron–phonon coupling with its ground state, Boltzmann resistivity and Eliashberg equations (6 atoms, 72 k-points, 9-point q-mesh, 1,944-point fine k- and q-mesh): 11 min on 16 vCPUs (AMD EPYC).", "Together these used 3.0 vCPU-hours."]}}